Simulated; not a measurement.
{"formula": "CuZr6N4", "space_group": "Cmcm", "property": "relaxed structure and formation energy", "method": {"name": "r²SCAN", "program": "dft", "known_error": "On compounds other than oxides and halides in our tests, it missed measured formation enthalpies by 0.06 eV per atom and volumes by 1.6% on average. Its competing phases and elements may have used any of our builds. Put on one zero, their energies agreed within 0.13 meV per atom in nine of ten, but about one magnetic run in fifty ended in another state."}, "notes": ["A learned potential took the relaxation's first steps, and DFT finished it. No distortion of lower symmetry was looked for, except any that an order of spins or orbitals brings, so the crystal may be unstable against one.", "The hull is built from a list of measured and predicted phases of these elements, in the same method. Most of those were relaxed by a learned potential and then loosely by DFT, which in a few left the potential's cell as it was.", "In our tests the cohesive energies of 22 transition metals missed by 0.4 eV per atom on average, and a compound carries its elements' errors in proportion.", "The states at the Fermi level are averaged over about 0.1 eV.", "A label such as Zr1 counts that element's sites, in the structure's order.", "The formation energy is relative to fcc Cu, ω-Zr (lower in r²SCAN than its usual form) and N₂ molecules.", "Our list of phases has no other structure of this formula, so none was compared."], "structure": {"cell": {"a": 3.303, "b": 10.992, "c": 17.091}, "sites": [["Cu", "4c", 0, 0.1553, 0.25], ["Zr", "4a", 0, 0, 0], ["Zr", "4c", 0, 0.8432, 0.25], ["Zr", "8f", 0, 0.2756, 0.0794], ["Zr", "8f", 0, 0.4632, 0.6523], ["N", "8f", 0, 0.0946, 0.6212], ["N", "8f", 0, 0.3626, 0.5396]], "relaxed_in": "r²SCAN", "before_relaxation": {"source": "a calculated one from the Alexandria database", "space_group": "Cmcm", "cell": {"a": 3.323, "b": 11.06, "c": 17.189}, "sites": [["Cu", "4c", 0, 0.1558, 0.25], ["Zr", "4a", 0, 0, 0], ["Zr", "4c", 0, 0.8435, 0.25], ["Zr", "8f", 0, 0.2757, 0.0789], ["Zr", "8f", 0, 0.4641, 0.6519], ["N", "8f", 0, 0.0946, 0.6219], ["N", "8f", 0, 0.3625, 0.5397]]}}, "values": {"formation_energy_eV_per_atom": -1.495, "energy_above_hull_meV_per_atom": 5, "cohesive_energy_eV_per_atom": 6.69, "band_gap_eV": 0.0, "states_at_fermi_level_per_eV_per_atom": 0.32, "unenhanced_sommerfeld_coefficient_mJ_per_K2_per_mol_of_atoms": 0.76, "density_g_per_cm3": 7.14, "volume_Å3_per_atom": 14.1, "magnetic_order": "none", "dimensions_of_bonding": 3, "is_polar": false, "nearest_neighbours_Å": {"Zr–N": 2.22, "Cu–Zr": 2.64}, "neighbours": {"Cu": "8 Zr (2 at 2.64, 4 at 2.69 and 2 at 3.20 Å)", "Zr1": "6 N (2 at 2.32 and 4 at 2.34 Å) and 12 Zr at 3.11 to 3.32 Å [ZrN₆ octahedron]", "Zr2": "2 N at 2.30 Å (145° apart), 2 Cu at 2.64 Å and 10 Zr (4 at 3.17, 2 at 3.30 and 4 at 3.43 Å)", "Zr3": "5 N (1 at 2.25, 2 at 2.30 and 2 at 2.35 Å), 12 Zr at 3.13 to 3.43 Å and 1 Cu at 3.20 Å", "Zr4": "3 N (1 at 2.22 and 2 at 2.26 Å), 2 Cu at 2.69 Å and 10 Zr at 3.11 to 3.34 Å", "N1 and N2": "6 Zr at 2.22 to 2.35 Å"}, "shortest_distances_of_other_pairs_Å": {"Cu–Cu": 3.3}, "lowest_mixture_of_other_formulas": [{"formula": "Zr4CuN2", "space_group": "Cmcm", "share_of_atoms": 0.636, "formation_energy_eV_per_atom": -1.241, "structure_is_from": "Alexandria"}, {"formula": "ZrN", "space_group": "P6_3/mmc", "share_of_atoms": 0.364, "formation_energy_eV_per_atom": -1.953, "structure_is_from": "our own calculations"}], "energy_above_that_mixture_meV_per_atom": 5}, "notes_on_the_results": {"notes": ["Through its 2 to 6 N, each Zr shares edges with 0 to 12 Zr, and corners with 6 to 10 Zr (Zr–N–Zr 88 to 180°). That count leaves out Cu.", "The ZrN in the mixture lies 16 meV per atom below a measured form, which is in space group Fm-3m (COD 1538058).", "The relaxed crystal is itself among the listed phases, one from Alexandria.", "No lower state came from starting with parallel spins."]}, "run_times": {"relaxation_and_ground_state": ["The learned potential PET-MAD, first guess at the structure, which DFT may not use (22 atoms): 21 s on 4 vCPUs (AMD EPYC).", "r²SCAN single point, 2 runs (22 atoms): 49 s (96 k-points, light settings) and 60 s (40 k-points, spin-polarised) on 4 vCPUs (Intel Xeon).", "r²SCAN single point, 3 runs (22 atoms): from 13 s (96 k-points, spin-polarised, light settings) to 32 s (300 k-points) on 16 vCPUs, summing to 58 s.", "r²SCAN relaxation, 2 runs (22 atoms): 21 s (160 k-points, 5 steps) and 28 s (300 k-points, 3 steps) on 16 vCPUs (AMD EPYC).", "r²SCAN single point with band energies (22 atoms, 160 k-points, bands at 143 k-points): 23 s on 16 vCPUs (AMD EPYC).", "Together these used 43 vCPU-minutes."]}}